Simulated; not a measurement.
{"formula": "Sc4Ru2CuAl", "space_group": "R-3m", "property": "orbital make-up of the electronic states", "method": {"name": "r²SCAN, with Löwdin's projections of the states", "program": "our DFT code", "known_error": "In our tests on 61 crystals, our DFT code and VASP agreed within 0.05 eV on a centre and 1 point on a share nine times in ten, but another choice of orbitals often changes a share by 10 to 60% of itself, and typically moves a centre by 0.1 eV, or by 0.3 for an early metal's d and 0.7 for a metal's p."}, "notes": ["Our DFT code projects the states on free atoms' orbitals, made orthogonal by Löwdin's method, and our own script averages over energy, so counts and shares are approximate.", "A shell's centre is the mean energy of the middle 80% of its filled states, over all its element's atoms, and its marks are the means around their 10% and 90% points. Its count includes its share of the bonds, so a formally empty shell has one too.", "Energies are from the Fermi level, and states are counted down to −12 eV, or −17 for Sc 3d and Al 3p. A shell may have gaps between its marks, so its centre is a mean and needn't be a level. Weight in a distant band can pull a mark far out, and the centre too.", "Densities of states are of both spins, and are converged to about 5%, except beside narrow peaks and in dips. Those at the Fermi level are averaged over about 0.1 eV, so beside a steep edge they take in its tail.", "The rest of the states lies in shells that aren't named, such as most elements' outer s, or in no orbital, as between the atoms. Most metals' empty p shells aren't projected on, so their neighbours' counts and shares take in part of that weight.", "The d shell of Sc is wide enough to take in part of the neighbours' states, so its weight in the filled states and at the Fermi level can be too high."], "structure": {"cell": {"a": 4.595, "c": 22.483}, "sites": [["Sc", "6c", 0, 0, 0.1216], ["Sc", "6c", 0, 0, 0.3719], ["Ru", "6c", 0, 0, 0.2477], ["Cu", "3a", 0, 0, 0], ["Al", "3b", 0, 0, 0.5]], "relaxed_in": "r²SCAN", "starting_structure": "a calculated one from the Alexandria database"}, "values": {"filled_shells": {"Sc 3d": {"electrons_per_atom": 1.9, "centre_eV": -2.01, "lower_mark_eV": -4.0, "upper_mark_eV": -0.4}, "Ru 4d": {"electrons_per_atom": 7.5, "centre_eV": -2.09, "lower_mark_eV": -3.3, "upper_mark_eV": -1.3}, "Cu 3d": {"electrons_per_atom": 9.7, "centre_eV": -3.45, "lower_mark_eV": -3.8, "upper_mark_eV": -2.5}, "Al 3p": {"electrons_per_atom": 2.5, "centre_eV": -2.42, "lower_mark_eV": -4.1, "upper_mark_eV": -0.4}}, "states_at_the_fermi_level_per_eV_per_atom": 0.51, "mean_states_per_eV_per_atom_in_ranges_from_the_fermi_level": {"−1.5 to 0 eV": 0.56, "−0.3 to 0 eV": 0.5, "0 to 0.3 eV": 0.59, "0 to 1.5 eV": 0.61}, "shares_at_the_fermi_level_percent": {"Sc 3d": 49, "Ru 4d": 15, "Al 3p": 13, "Cu 3d": 5, "the rest": 18}, "states_at_the_fermi_level_per_eV_per_atom_of_its_element": {"Sc 3d": 0.5, "Ru 4d": 0.3, "Cu 3d": 0.19, "Al 3p": 0.54}}, "ground_state": {"method": "r²SCAN", "program": "our DFT code", "energy_above_hull_meV_per_atom": 44, "magnetic_order": "none"}, "notes_on_the_results": {"notes": ["Within 1.5 eV of the Fermi level the density of states, per eV and atom and averaged over about 0.1 eV, is highest (1.09) at the upper end of that range. Within 1.5 eV of the Fermi level it is lowest (0.31) at −0.90 eV."]}, "run_times": {"this_property": ["Our DFT code, r²SCAN single point with density of states (8 atoms, 9×9×9 k-mesh, 17×17×17 k-mesh for the density of states): 22 s on 16 vCPUs (AMD EPYC)."]}}